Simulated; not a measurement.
{"formula": "LiRhPtSi", "space_group": "F-43m", "property": "band gap", "method": {"name": "HSE06, without phonons or spin–orbit coupling", "program": "dft", "known_error": "In our tests HSE06 closed several narrow gaps, of up to 0.3 eV, and an optical one of 0.75 eV. A zero can also be false where the real crystal has a lower symmetry."}, "structure": {"cell": {"a": 5.812}, "sites": [["Li", "4a", 0, 0, 0], ["Rh", "4c", 0.25, 0.25, 0.25], ["Pt", "4d", 0.75, 0.75, 0.75], ["Si", "4b", 0.5, 0.5, 0.5]], "relaxed_in": "r²SCAN", "starting_structure": "a calculated one from the Open Quantum Materials Database"}, "values": {"band_gap_eV": 0.0, "band_gap_with_spin_orbit_eV": null}, "ground_state": {"method": "r²SCAN", "program": "dft", "energy_above_hull_meV_per_atom": 0, "band_gap_eV": 0.0, "band_gap_with_spin_orbit_eV": 0.0, "magnetic_order": "none"}, "notes_on_the_results": {"notes": ["HSE06 with spin–orbit coupling wasn't run, since so plain a metal would have no gap with it either."]}, "run_times": {"this_property": ["HSE06 single point with band energies (4 atoms, 7×7×7 k-mesh, bands at 4 k-points): 6 s on 16 vCPUs (AMD EPYC)."]}}